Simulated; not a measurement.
{"formula": "CsBaHgF6", "space_group": "Imma", "property": "effective masses", "method": {"name": "r²SCAN without spin–orbit coupling or phonons, as the bare bands' conductivity masses, averaged over each edge's carriers at 300 K", "program": "The DFT code and BoltzTraP2 26.3.1"}, "notes": ["A carrier's mass is the harmonic mean over directions.", "The distance to the next band is the least at one k-point, among the states within 0.1 eV of the edge.", "Spin–orbit coupling on its heavy atoms can change the masses markedly.", "The moments are held in their order, which a real crystal may have lost at 300 K. Another order, even of nearly the same energy, can halve or double a heavy mass.", "Values are capped at 50 mₑ. A heavier mass is only rough, and the interpolation's noise can make it far too light.", "Coordinates of k are in the reciprocal axes of the conventional cell.", "The remaining notes are on the crystal's structure and ground state.", "r²SCAN can choose the wrong magnetic order, or give one to a crystal that really has none."], "caution": "Some of these results are doubtful; see the notes after them.", "values": {"electron_mass_mₑ": 22, "electron_masses_by_direction_mₑ": {"along c": 12, "along a": 24, "along b": "over 50"}, "electron_density_of_states_mass_mₑ": 14, "effective_density_of_conduction_states_at_300_K_per_cm3": 1.4e+21, "conduction_bottom_at": "zone-boundary point k = (0, 0.5, 0.5)", "distance_to_the_next_conduction_band_of_its_spin_eV": 3.58, "hole_mass_mₑ": 16, "hole_masses_by_direction_mₑ": {"along c": 9.5, "along a": 15, "along b": "over 50"}, "hole_density_of_states_mass_mₑ": 16, "effective_density_of_valence_states_at_300_K_per_cm3": 1.6e+21, "valence_top_at": "zone-boundary point k = (0, 0.5, 0.5)", "distance_to_the_next_valence_band_of_its_spin_eV": 0.01}, "structure": {"cell": {"a": 8.315, "b": 8.453, "c": 10.872}, "sites": [["Cs", "4e", 0, 0.25, 0.655], ["Ba", "4c", 0.25, 0.25, 0.25], ["Hg", "4a", 0, 0, 0], ["F", "4e", 0, 0.25, 0.1005], ["F", "4e", 0, 0.25, 0.3849], ["F", "16j", 0.1759, 0.0381, 0.8666]], "relaxed_in": "r²SCAN", "starting_structure": "a calculated one from the Alexandria database"}, "ground_state": {"method": "r²SCAN", "program": "dft", "energy_above_hull_meV_per_atom": 29, "magnetic_order": "antiferromagnetic"}, "notes_on_the_results": {"notes": ["Electrons, whose edge lies at the zone-boundary point k = (0, 0.5, 0.5): 11.8 mₑ along c, 24.1 along a and 78 along b, with a harmonic mean of 21.5. Their density-of-states mass, with all bands and valleys, is 14.5 mₑ. At the edge's own wavevector, the next band of its spin lies 4.44 eV higher. Among the states within 0.1 eV of the edge, that vertical distance falls to about 3.58 eV.", "Holes, whose edge lies at the zone-boundary point k = (0, 0.5, 0.5): 9.47 mₑ along c, 15.3 along a and 55 along b, with a harmonic mean of 15.9. Their density-of-states mass, with all bands and valleys, is 16.2 mₑ. At the edge's own wavevector, the next band of its spin lies 0.18 eV lower. Among the states within 0.1 eV of the edge, that vertical distance falls to about 0.01 eV.", "HSE06 puts the valence top at zone-boundary point k = (0.5, 0, 0.5), so the holes' masses may differ from these.", "The gap of these bands, 0.99 eV, is well under HSE06's, 2.26, so their edges may be other states than the real ones, or have other shapes.", "The remaining notes are on the crystal's structure and ground state.", "At its size, the gap in r²SCAN is typically 20 to 40% too narrow, by our tests, and can be under half the real one."], "on_the_method": {"known_error": "We have no test on magnets or on bands as narrow as its electrons' and holes', whose masses depend strongly on the functional, and whose real carriers often hop as small polarons."}}, "run_times": {"this_property": ["r²SCAN single point with band energies, 5 runs (18 atoms, 5×5×5 k-mesh, spin-polarised): from 35 s (bands at 39 k-points) to 66 s (bands at 320 k-points) on 16 vCPUs (Intel Xeon), summing to 4.5 min.", "BoltzTraP2, band interpolation and Boltzmann transport (18 atoms, 10 bands, 428 irreducible k-points): 6 s on 4 vCPUs (AMD EPYC).", "Together these used 72 vCPU-minutes."]}}